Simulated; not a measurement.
{"formula": "Ba3Au2In4", "space_group": "C2/m", "property": "surface energy and work function", "of": {"face": "(1 0 0)", "terminations": ["2 In, with Ba at 0.74 Å beneath it as cut", "Ba, with Au at 1.02 Å beneath it as cut"]}, "method": {"name": "r²SCAN on a slab", "program": "dft", "known_error": "In our r²SCAN tests, work functions were 0.2 eV too low on average and up to 0.7 (37 faces of 16 crystals), and five elements' mean surface energies within 21% of measurement; compounds' are untested."}, "notes": ["The surface stress is rough: in our test on one face of a metal, it went from 0.8 to 1.9 N/m with the mesh and the thickness.", "The cut breaks 14.5 Ba–In (3.53 to 3.79 Å), 8.3 Ba–Au (3.50 Å), 2.1 Au–In (2.99 Å) and 2.1 In–In (3.38 Å) bonds per nm², for the two new faces together.", "The slab's two sides differ, so its energy and stress are their means, and any pair of numbers is in the order of the terminations.", "The slab is bare and stoichiometric. A learned potential (PET-OMat) chose its cut and starting positions, from which r²SCAN relaxed it, with its middle held. A reconstruction may have been missed, and no other thickness was tried.", "The values leave out spin–orbit coupling."], "values": {"mean_surface_energy_J_per_m2": 0.62, "work_function_eV": [3.2, 1.98], "mean_tensile_surface_stress_averaged_over_directions_N_per_m": 0.0, "outer_atoms_move_out_from_slab_middle_A": [{"In": {"least": -0.55, "greatest": -0.23}}, {"Ba": -0.17}]}, "structure": {"cell": {"a": 12.435, "b": 4.909, "c": 9.842, "beta": 111.12}, "sites": [["Ba", "2a", 0, 0, 0], ["Ba", "4i", 0.3137, 0, 0.3625], ["Au", "4i", 0.4017, 0, 0.7329], ["In", "4i", 0.0122, 0, 0.3509], ["In", "4i", 0.2525, 0, 0.9129]], "relaxed_in": "r²SCAN", "starting_structure": "a calculated one from the Alexandria database", "slab": {"atoms": 27, "thickness_A": 17.4, "surface_cell": {"a": 4.91, "b": 9.84, "gamma": 90.0}}}, "ground_state": {"method": "r²SCAN", "program": "dft", "energy_above_hull_meV_per_atom": 36, "magnetic_order": "none"}, "notes_on_the_results": {"notes": ["Another cut of this face gives 0.62 J/m², as the mean of its two sides.", "Another cut of this face gives 0.61 J/m²."]}, "run_times": {"this_property": ["The learned potential PET-OMat, first guess at the structure, which DFT may not use (9 atoms): 10 s on 4 vCPUs (AMD EPYC).", "The learned potential PET-OMat, screening and relaxations of candidate slabs, 3 runs (at most 112 atoms): from 83 s (1 face) to 4.5 min (15 faces) on 16 vCPUs (AMD EPYC), summing to 7.8 min.", "r²SCAN relaxation in a fixed cell, 7 runs (cell with vacuum): from 47 s (18 atoms, 64 k-points, 8 steps) to 6.5 min (54 atoms, 16 k-points, 11 steps) on 16 vCPUs, summing to 21 min.", "r²SCAN single point, 12 runs: from 42 s (18 atoms, 121 k-points, cell with vacuum) to 3.1 min (54 atoms, 36 k-points, cell with vacuum) on 16 vCPUs, summing to 18 min.", "Together these used 13 vCPU-hours.", "These runs were for 7 cuts of its faces together."]}}